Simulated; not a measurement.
{"formula": "Zr2CrIr2CuAl2", "space_group": "P-4m2", "property": "orbital make-up of the electronic states", "method": {"name": "r²SCAN, with Löwdin's projections of the states", "program": "our DFT code", "known_error": "In our tests on 61 crystals, our DFT code and VASP agreed within 0.05 eV on a centre and 1 point on a share nine times in ten, but another choice of orbitals often changes a share by 10 to 60% of itself, and typically moves a centre by 0.1 eV, or by 0.3 for an early metal's d and 0.7 for a metal's p."}, "notes": ["Our DFT code projects the states on free atoms' orbitals, made orthogonal by Löwdin's method, and our own script averages over energy, so counts and shares are approximate.", "A shell's centre is the mean energy of the middle 80% of its filled states, over all its element's atoms, and its marks are the means around their 10% and 90% points. Its count includes its share of the bonds, so a formally empty shell has one too.", "Energies are from the Fermi level, and states are counted down to −12 eV, or −17 for Zr 4d, Cr 3d and Al 3p. A shell may have gaps between its marks, so its centre is a mean and needn't be a level. Weight in a distant band can pull a mark far out, and the centre too.", "Densities of states are of both spins, and are converged to about 5%, except beside narrow peaks and in dips. Those at the Fermi level are averaged over about 0.1 eV, so beside a steep edge they take in its tail.", "The rest of the states lies in shells that aren't named, such as most elements' outer s, or in no orbital, as between the atoms. Most metals' empty p shells aren't projected on, so their neighbours' counts and shares take in part of that weight.", "These states are calculated without spin–orbit coupling, which would split Ir 5d.", "The remaining notes are on the crystal's structure and ground state.", "r²SCAN puts the magnetic metals Cr, Fe and Co too low in energy beside many of their compounds, so one that has been made can seem unstable, most of all where that element is among its competing phases.", "r²SCAN can give a metal moments that are too large, or that the real one lacks, and can choose the wrong order."], "values": {"filled_shells": {"Zr 4d": {"electrons_per_atom": 3.2, "centre_eV": -3.09, "lower_mark_eV": -5.8, "upper_mark_eV": -0.8}, "Cr 3d": {"electrons_per_atom": 5.0, "centre_eV": -2.54, "lower_mark_eV": -4.4, "upper_mark_eV": -1.1}, "Ir 5d": {"electrons_per_atom": 8.0, "centre_eV": -3.37, "lower_mark_eV": -5.0, "upper_mark_eV": -1.8}, "Cu 3d": {"electrons_per_atom": 9.7, "centre_eV": -3.43, "lower_mark_eV": -4.4, "upper_mark_eV": -2.3}, "Al 3p": {"electrons_per_atom": 2.5, "centre_eV": -3.56, "lower_mark_eV": -6.0, "upper_mark_eV": -0.9}}, "states_at_the_fermi_level_per_eV_per_atom": 0.22, "mean_states_per_eV_per_atom_in_ranges_from_the_fermi_level": {"−1.5 to 0 eV": 0.46, "−0.3 to 0 eV": 0.26, "0 to 0.3 eV": 0.26, "0 to 1.5 eV": 0.5}, "shares_at_the_fermi_level_percent": {"Zr 4d": 31, "Ir 5d": 19, "Cr 3d": 18, "Al 3p": 16, "Cu 3d": 6, "the rest": 10}, "states_at_the_fermi_level_per_eV_per_atom_of_its_element": {"Zr 4d": 0.27, "Cr 3d": 0.32, "Ir 5d": 0.17, "Cu 3d": 0.11, "Al 3p": 0.15}}, "structure": {"cell": {"a": 4.38, "c": 6.564}, "sites": [["Zr", "2g", 0, 0.5, 0.2555], ["Cr", "1a", 0, 0, 0], ["Ir", "1b", 0.5, 0.5, 0], ["Ir", "1d", 0, 0, 0.5], ["Cu", "1c", 0.5, 0.5, 0.5], ["Al", "2g", 0, 0.5, 0.7421]], "relaxed_in": "r²SCAN", "starting_structure": "a calculated one from the Open Quantum Materials Database"}, "ground_state": {"method": "r²SCAN", "program": "our DFT code", "energy_above_hull_meV_per_atom": 72, "magnetic_order": "ferromagnetic"}, "notes_on_the_results": {"notes": ["Within 1.5 eV of the Fermi level the density of states, per eV and atom and averaged over about 0.1 eV, is highest (0.74) at +0.95 eV. Within 1.5 eV of the Fermi level it is lowest (0.22) at −0.05 eV."]}, "run_times": {"this_property": ["Our DFT code, r²SCAN single point with density of states (8 atoms, 384 k-points, 2,250-point k-mesh for the density of states, spin-polarised): 31 s on 16 vCPUs (AMD EPYC)."]}}